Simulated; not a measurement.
{"formula": "Sr3AsN", "space_group": "C2/m", "property": "effective masses", "method": {"name": "r²SCAN+rVV10 without spin–orbit coupling or phonons, as the bare bands' conductivity masses, averaged over each edge's carriers at 300 K", "program": "The DFT code and BoltzTraP2 26.3.1", "known_error": "In our tests against HSE06 with spin–orbit coupling, r²SCAN's mean masses were 8% off for the electrons of 12 semiconductors and 13% off for the holes of nine, which were mostly too light."}, "notes": ["A carrier's mass is the harmonic mean over directions.", "The distance to the next band is the least at one k-point, among the states within 0.1 eV of the edge."], "caution": "The crystal's structure or ground state is in some doubt; see the notes after the results.", "structure": {"cell": {"a": 12.061, "b": 6.931, "c": 6.308, "beta": 97.14}, "sites": [["Sr", "4i", 0.1613, 0, 0.307], ["Sr", "8j", 0.0802, 0.2403, 0.7799], ["As", "4i", 0.3341, 0, 0.7576], ["N", "2a", 0, 0, 0], ["N", "2c", 0, 0, 0.5]], "relaxed_in": "r²SCAN+rVV10", "starting_structure": "a calculated one from the Alexandria database"}, "values": {"electron_mass_mₑ": 0.19, "electron_masses_by_direction_mₑ": {"at 24° from [10−1]": 0.1, "along b": 0.26, "at 11° from [101]": 0.51}, "electron_density_of_states_mass_mₑ": 0.21, "effective_density_of_conduction_states_at_300_K_per_cm3": 2.4e+18, "conduction_bottom_at": "Γ", "distance_to_the_next_conduction_band_eV": 0.98, "hole_mass_mₑ": 0.33, "hole_masses_by_direction_mₑ": {"at 8° from the normal to the ab plane": 0.16, "at 8° from a": 0.58, "along b": 0.77}, "hole_density_of_states_mass_mₑ": 0.37, "effective_density_of_valence_states_at_300_K_per_cm3": 5.7e+18, "valence_top_at": "Γ", "distance_to_the_next_valence_band_eV": 0.49}, "ground_state": {"method": "r²SCAN+rVV10", "program": "dft", "energy_above_hull_meV_per_atom": 55, "magnetic_order": "none"}, "notes_on_the_results": {"notes": ["The remaining notes are on the crystal's structure and ground state.", "The crystal's relaxation began in space group P-1 with 10 atoms in the primitive cell, and ended within 0.03 Å of the higher symmetry of space group C2/m.", "The crystal lies 55 meV per atom above another structure of this formula, one built by analogy with a form of Ca₃AsN, in space group Pnma.", "At its size, the gap in r²SCAN+rVV10 is typically 20 to 40% too narrow, by our tests, and can be under half the real one."]}, "run_times": {"this_property": ["r²SCAN+rVV10 single point with band energies, 5 runs (10 atoms, 120 k-points): from 12 s (bands at 205 k-points) to 21 s (bands at 110 k-points) on 16 vCPUs (Intel Xeon), summing to 83 s.", "BoltzTraP2, band interpolation and Boltzmann transport (10 atoms, 2 bands, 546 irreducible k-points): 9 s on 4 vCPUs (AMD EPYC).", "Together these used 23 vCPU-minutes."]}}